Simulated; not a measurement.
{"formula": "C15H13ClN2S", "space_group": "P-1", "property": "band gap", "method": {"name": "HSE06, without phonons or spin–orbit coupling, but for the values that name the coupling", "program": "dft", "known_error": ""}, "notes": ["Coordinates of k are in the reciprocal axes of the conventional cell."], "values": {"band_gap_eV": 3.63, "gap_type": "direct", "valence_top_at": "zone-boundary point k = (0.5, 0, 0.5)", "conduction_bottom_at": "zone-boundary point k = (0.5, 0, 0.5)", "least_direct_gap_eV": 3.63, "band_gap_with_spin_orbit_eV": 3.63}, "structure": {"cell": {"a": 8.701, "b": 9.034, "c": 9.812, "alpha": 64.98, "beta": 69.22, "gamma": 82.34}, "sites": [["C", "2i", 0.0079, 0.1342, 0.246], ["C", "2i", 0.077, 0.657, 0.1069], ["C", "2i", 0.0859, 0.4214, 0.8105], ["C", "2i", 0.0947, 0.8186, 0.0835], ["C", "2i", 0.1271, 0.586, 0.713], ["C", "2i", 0.2144, 0.5796, 0.0401], ["C", "2i", 0.2445, 0.9022, 0.9967], ["C", "2i", 0.3156, 0.1536, 0.5542], ["C", "2i", 0.3494, 0.4372, 0.7412], ["C", "2i", 0.3649, 0.6619, 0.9519], ["C", "2i", 0.3784, 0.8216, 0.9323], ["C", "2i", 0.3752, 0.455, 0.3786], ["C", "2i", 0.4024, 0.7251, 0.5752], ["C", "2i", 0.4327, 0.2958, 0.4506], ["C", "2i", 0.4816, 0.5867, 0.2846], ["H", "2i", -0.012, 0.8804, 0.1318], ["H", "2i", 0.0543, 0.0149, 0.3068], ["H", "2i", 0.0944, 0.1959, 0.1263], ["H", "2i", 0.1112, 0.8817, 0.7597], ["H", "2i", 0.2033, 0.4558, 0.0532], ["H", "2i", 0.2191, 0.1801, 0.6478], ["H", "2i", 0.2564, 0.0286, 0.9761], ["H", "2i", 0.2566, 0.1281, 0.4847], ["H", "2i", 0.2443, 0.4716, 0.3988], ["H", "2i", 0.3475, 0.8406, 0.5225], ["H", "2i", 0.3784, 0.0445, 0.6111], ["H", "2i", 0.4705, 0.6039, 0.8967], ["H", "2i", 0.4399, 0.7092, 0.2301], ["N", "2i", 0.2222, 0.3316, 0.8261], ["N", "2i", 0.297, 0.5944, 0.6693], ["S", "2i", 0.0142, 0.752, 0.6332], ["Cl", "2i", 0.4312, 0.078, 0.1749]], "relaxed_in": "r²SCAN+rVV10", "starting_structure": "a measured one from the Crystallography Open Database"}, "ground_state": {"method": "r²SCAN+rVV10", "program": "dft", "energy_above_hull_meV_per_atom": 224, "band_gap_eV": 2.93, "magnetic_order": "none"}, "notes_on_the_results": {"notes": ["The valence bands are as high at a point near k = (0.29, −0.17, 0.25), to within 0.01 eV.", "Spin–orbit coupling doesn't change the gap in r²SCAN on this structure, and so is taken not to change HSE06's."]}, "run_times": {"this_property": ["HSE06 single point with band energies (64 atoms, 18 k-points, bands at 7 k-points): 50 s on 32 vCPUs (Intel Xeon).", "r²SCAN single point, 2 runs (64 atoms): 7 s (18 k-points) and 33 s (64 k-points) on 16 vCPUs.", "r²SCAN single point with band energies, 2 runs (64 atoms, 18 k-points): 13 s (bands at 22 k-points) and 32 s (bands at 76 k-points) on 16 vCPUs.", "r²SCAN+SOC single point with band energies (64 atoms, 18 k-points, with a search for the band edges over many further k-points): 17 s on 16 vCPUs (AMD EPYC).", "Together these used 54 vCPU-minutes.", "Of these, the runs added for a study of the band edges with spin–orbit coupling (methods run: r²SCAN, r²SCAN+SOC) used 27 vCPU-minutes.", "A calculation may also rest on runs that weren't added for it."]}}